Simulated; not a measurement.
{"formula": "VFe2Ir", "space_group": "P4/mmm", "property": "orbital make-up of the electronic states", "method": {"name": "r²SCAN, with Löwdin's projections of the states", "program": "our DFT code", "known_error": "In our tests on 61 crystals, our DFT code and VASP agreed within 0.05 eV on a centre and 1 point on a share nine times in ten, but another choice of orbitals often changes a share by 10 to 60% of itself, and typically moves a centre by 0.1 eV, or by 0.3 for an early metal's d and 0.7 for a metal's p."}, "notes": ["Our DFT code projects the states on free atoms' orbitals, made orthogonal by Löwdin's method, and our own script averages over energy, so counts and shares are approximate.", "A shell's centre is the mean energy of the middle 80% of its filled states, over all its element's atoms, and its marks are the means around their 10% and 90% points. Its count includes its share of the bonds, so a formally empty shell has one too.", "Energies are from the Fermi level, and states are counted down to −12 eV, or −17 for V 3d. A shell may have gaps between its marks, so its centre is a mean and needn't be a level. Weight in a distant band can pull a mark far out, and the centre too.", "Densities of states are of both spins, and are converged to about 5%, except beside narrow peaks and in dips. Those at the Fermi level are averaged over about 0.1 eV, so beside a steep edge they take in its tail.", "The rest of the states lies in shells that aren't named, such as most elements' outer s, or in no orbital, as between the atoms. Most metals' empty p shells aren't projected on, so their neighbours' counts and shares take in part of that weight.", "These states are calculated without spin–orbit coupling, which would split Ir 5d.", "The remaining notes are on the crystal's structure and ground state.", "r²SCAN puts the magnetic metals Cr, Fe and Co too low in energy beside many of their compounds, so one that has been made can seem unstable, most of all where that element is among its competing phases.", "r²SCAN can give a metal moments that are too large, or that the real one lacks, and can choose the wrong order."], "values": {"filled_shells": {"V 3d": {"electrons_per_atom": 3.9, "centre_eV": -2.36, "lower_mark_eV": -5.0, "upper_mark_eV": -0.5}, "Fe 3d": {"electrons_per_atom": 6.7, "centre_eV": -2.84, "lower_mark_eV": -4.9, "upper_mark_eV": -0.7}, "Ir 5d": {"electrons_per_atom": 8.1, "centre_eV": -3.47, "lower_mark_eV": -5.4, "upper_mark_eV": -1.1}}, "states_at_the_fermi_level_per_eV_per_atom": 0.67, "mean_states_per_eV_per_atom_in_ranges_from_the_fermi_level": {"−1.5 to 0 eV": 1.04, "−0.3 to 0 eV": 0.8, "0 to 0.3 eV": 0.64, "0 to 1.5 eV": 0.92}, "shares_at_the_fermi_level_percent": {"Fe 3d": 52, "V 3d": 25, "Ir 5d": 15, "the rest": 8}, "states_at_the_fermi_level_per_eV_per_atom_of_its_element": {"V 3d": 0.66, "Fe 3d": 0.7, "Ir 5d": 0.4}}, "structure": {"cell": {"a": 3.707, "c": 3.738}, "sites": [["V", "1a", 0, 0, 0], ["Fe", "2e", 0, 0.5, 0.5], ["Ir", "1c", 0.5, 0.5, 0]], "relaxed_in": "r²SCAN", "starting_structure": "a calculated one from the Alexandria database"}, "ground_state": {"method": "r²SCAN", "program": "our DFT code", "energy_above_hull_meV_per_atom": 76, "magnetic_order": "ferrimagnetic"}, "notes_on_the_results": {"notes": ["Within 1.5 eV of the Fermi level the density of states, per eV and atom and averaged over about 0.1 eV, is highest (1.63) at +1.35 eV. Within 1.5 eV of the Fermi level it is lowest (0.65) at +0.25 eV."]}, "run_times": {"this_property": ["Our DFT code, r²SCAN single point with density of states (4 atoms, 10×10×10 k-mesh, 18×18×18 k-mesh for the density of states, spin-polarised): 62 s on 4 vCPUs (AMD EPYC)."]}}